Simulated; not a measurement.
{"material": "amorphous SiO₂/largely crystalline HfO₂ with an oxide layer of 50% Dy and 50% Hg", "family": "dipole layers between amorphous silica and largely crystalline hafnia", "design": {"dopant": "Hg", "codopant": "Dy", "share": 50}, "added_cations_1e14_per_cm2": {"Dy": 3.63, "Hg": 3.63}, "method": "Learned potentials made this structure. NEP89 quenched the two films, and PET-MAD relaxed them, and then, with every mass set to 25 u, melted the middle of the stack at 5000 K, held it at 3200 K for 4.5 ps, cooled it to 1400 K in 9 ps and then to 100 K, and relaxed it. r²SCAN in our DFT code at 500 eV (PAW, Γ point, dipole correction) then relaxed it for up to 12 steps, towards 0.12 eV/Å. Atoms tagged 0 stayed where the potentials put them, and those tagged 2 moved as one body. The undoped stacks' and crystalline oxides' values were calculated beforehand in our DFT code, with the same PAW files. A threshold shift is the vacuum step of a blank, which is the same stack with a layer of HfO₂, less this stack's. The learned potential is poor for open 4f shells, so it melted Y in place of Dy, and only the DFT relaxation tells the two apart. There Dy is trivalent, with its 4f electrons held in the core, so their levels are left out of the gap.", "check_against_measurements": "This method missed its check: for six elements, differences between mean shifts were 0.32 V off, where 0.25 was allowed and predicting no change gives 0.44. That supports a large change's direction, and not its size. The other quantities are unchecked. Measured with Dy alone, in other stacks: about −0.25 V from a 1 nm cap, of which an unknown share reached the interface (Van Elshocht et al., Journal of Vacuum Science and Technology B 27, 209, 2009). No measured shift was compared for Hg.", "limits": "There is no silicon channel, gate metal or fixed charge, and the layer was put at the interface by hand. The potentials have no explicit long-range electrostatics. PET-MAD's energies favour large dipoles more than r²SCAN's do, so it probably exaggerates differences between layers. The slab's free faces can set its gap. The melt's height is fixed by an assumed volume for each oxide, which the added thickness mostly repeats.", "note": "This is one small glass. Its step scatters from glass to glass by 0.6 to 1.2 V, depending on the layer, so only the mean of many is a prediction. A state's shares are as our DFT code divides it among the atoms, and another division would give other shares.", "caution": "Some of these results are doubtful; see the notes after them.", "zero_of_the_shifts": "The blank only adds HfO₂ to HfO₂, which should shift nothing, yet its vacuum step lies 0.26 ± 0.05 V from that of the stack with no layer, for an unknown cause. So the zero of these shifts is unsure by about that much, and those from the blank were mostly more negative than the measured ones.", "r2SCAN": {"vacuum_step_hafnia_less_silica_eV": -0.58, "slab_gap_eV": 2.234, "highest_filled_state_shares": {"O": 0.95, "Si": 0.0, "Hf": 0.05, "Dy": 0.0, "Hg": 0.0}, "lowest_empty_state_shares": {"O": 0.49, "Si": 0.01, "Hf": 0.07, "Dy": 0.03, "Hg": 0.41}, "threshold_shift_V": -1.028, "largest_force_left_eV_per_angstrom": 0.699, "dopants": {"Dy": {"effective_coordination_number": 4.96, "oxygen_bond_angstrom": 2.246, "share_of_its_oxygens_on_Si": 0.24, "share_of_its_oxygens_on_Hf": 0.86}, "Hg": {"effective_coordination_number": 2.5, "oxygen_bond_angstrom": 2.086, "share_of_its_oxygens_on_Si": 0.25, "share_of_its_oxygens_on_Hf": 0.88}}, "Si_O_Si_bridges": 42, "oxygens_on_one_Si": 12, "O_O_bonds": 0}, "structure_from_the_learned_potentials": {"cell_angstrom": [10.5, 10.5, 29.0], "elements": "O O O Si O Si O Si O O O Si Si O Si O Si O O Si O O O Si Si O O O Si Si O Si O Si O Si O Si O Si O O Si O Si O O O O Si O O O O O O O O O O Si O Si O Si O O O O O Si O Hf Hf O Hf O O O O O O Hf O Hf Hf O Hf O Hf O O O O O Hf Hf Hf O O Hf O Hf O O O O Hf Hf O O O Hf O O O Hf O O Hf O O O Hf O O O O O O Hf O Hf O O O Hf O O Hf O O Hf O Dy O O O Hg O O Hg O Dy O Hg Dy O O O Dy Hg", "tags": "111010011010001111101001000000111001010101100100101101010011110010001110222112122122121111221112111212121121212122121122212221212111212212121221111111111111111111", "positions_angstrom": [[2.358, 5.437, 9.827], [2.533, 1.082, 11.695], [4.59, 0.329, 9.968], [3.048, 6.274, 8.582], [5.382, 5.701, 9.967], [3.704, 4.766, 6.116], [3.866, 1.414, 7.627], [3.352, 10.408, 10.985], [0.131, 8.286, 9.656], [5.513, 8.206, 5.502], [7.32, 3.059, 12.1], [8.765, 9.824, 6.434], [5.03, 0.634, 8.444], [2.208, 0.648, 5.678], [8.807, 0.697, 13.959], [8.028, 9.973, 10.774], [5.649, 7.087, 9.159], [8.981, 7.771, 11.655], [8.559, 1.791, 9.912], [8.962, 6.721, 6.626], [6.851, 5.621, 12.102], [8.94, 5.704, 7.905], [10.147, 10.12, 5.59], [0.923, 4.757, 10.189], [7.987, 1.631, 8.421], [7.657, 6.452, 5.655], [0.04, 3.918, 9.062], [5.44, 9.821, 7.552], [5.764, 9.775, 5.945], [8.961, 4.293, 8.702], [5.313, 1.391, 12.727], [7.559, 8.513, 11.303], [0.08, 0.272, 10.155], [3.611, 1.467, 6.026], [2.461, 5.691, 5.513], [5.265, 5.468, 11.588], [8.666, 0.412, 7.624], [9.142, 0.618, 10.822], [1.766, 6.825, 7.76], [0.93, 9.643, 9.312], [6.324, 6.992, 7.699], [8.244, 4.535, 10.142], [5.81, 2.905, 12.733], [6.371, 1.542, 8.494], [6.106, 6.777, 6.094], [9.354, 1.134, 12.355], [8.414, 3.063, 7.772], [5.112, 5.533, 5.69], [3.847, 9.421, 12.216], [1.471, 6.856, 6.151], [6.629, 7.975, 10.073], [2.4, 9.609, 9.932], [4.819, 0.511, 5.35], [4.209, 6.458, 12.264], [8.879, 8.308, 7.03], [4.854, 3.918, 11.873], [3.632, 4.993, 7.737], [3.628, 3.132, 5.704], [0.042, 5.987, 10.758], [1.234, 8.007, 12.09], [0.032, 7.566, 11.116], [6.66, 8.609, 12.625], [1.202, 9.896, 6.096], [1.726, 8.403, 5.617], [7.999, 4.492, 11.754], [1.096, 9.805, 7.701], [4.09, 7.516, 8.78], [7.354, 10.024, 5.618], [9.313, 4.722, 12.728], [1.025, 3.828, 11.565], [0.432, 4.55, 12.936], [10.402, 6.494, 5.884], [4.1, 9.312, 23.216], [9.357, 9.307, 23.228], [5.246, 0.559, 23.65], [5.948, 9.266, 19.485], [4.079, 3.682, 19.71], [0.32, 2.307, 21.832], [6.596, 1.604, 17.601], [5.572, 5.811, 21.831], [5.243, 4.062, 23.645], [6.382, 0.697, 20.013], [4.096, 5.809, 23.216], [8.102, 2.308, 21.645], [3.186, 1.359, 16.413], [1.438, 0.559, 22.114], [3.328, 3.189, 15.573], [0.552, 9.608, 15.966], [4.603, 0.373, 15.377], [7.954, 4.915, 18.563], [0.323, 9.309, 21.833], [8.098, 5.811, 21.645], [0.49, 8.492, 17.9], [1.416, 4.189, 19.838], [4.16, 8.95, 18.723], [1.432, 7.558, 22.11], [5.674, 2.54, 19.139], [2.457, 2.428, 19.421], [7.561, 9.158, 18.33], [2.806, 0.564, 23.589], [2.11, 9.257, 19.12], [10.5, 7.554, 23.643], [2.235, 4.776, 15.282], [5.242, 7.56, 23.647], [1.409, 5.726, 13.518], [4.013, 1.535, 18.374], [8.061, 0.56, 23.607], [8.967, 7.843, 17.753], [4.097, 2.309, 23.218], [6.799, 4.061, 20.046], [2.845, 5.806, 21.627], [2.386, 9.924, 17.161], [1.434, 4.057, 22.111], [2.851, 9.32, 21.628], [4.539, 8.419, 14.435], [5.578, 9.312, 21.837], [1.217, 5.855, 18.73], [6.225, 7.403, 20.027], [2.803, 4.06, 23.584], [9.354, 2.305, 23.228], [0.318, 5.806, 21.828], [8.879, 3.482, 17.709], [8.057, 7.56, 23.602], [6.688, 4.06, 22.127], [10.499, 4.056, 23.646], [5.939, 4.437, 17.838], [2.85, 2.307, 21.627], [1.684, 2.362, 17.629], [2.803, 7.561, 23.579], [1.902, 8.389, 14.981], [5.401, 10.078, 13.638], [1.013, 5.006, 16.809], [9.352, 5.805, 23.227], [7.565, 6.476, 17.39], [8.056, 4.059, 23.601], [8.106, 9.317, 21.646], [2.908, 7.606, 13.291], [0.004, 0.556, 23.648], [1.557, 7.52, 19.993], [6.692, 0.56, 22.131], [1.661, 0.543, 19.932], [5.577, 2.31, 21.838], [6.687, 7.56, 22.128], [8.955, 2.042, 14.812], [3.615, 8.157, 16.368], [10.104, 10.234, 14.183], [10.112, 0.556, 17.103], [1.566, 0.954, 15.237], [7.557, 7.543, 14.543], [3.514, 6.243, 15.119], [0.771, 3.458, 14.144], [8.5, 0.851, 18.369], [5.92, 3.575, 14.228], [10.383, 2.661, 16.381], [7.352, 0.067, 14.154], [6.466, 2.409, 15.778], [4.726, 5.719, 19.452], [9.343, 8.289, 15.882], [9.675, 6.164, 18.808], [3.113, 6.41, 18.079], [1.083, 1.363, 13.164], [5.923, 5.638, 15.525]]}, "structure_after_r2SCAN": {"cell_angstrom": [10.5, 10.5, 29.0], "elements": "O O O Si O Si O Si O O O Si Si O Si O Si O O Si O O O Si Si O O O Si Si O Si O Si O Si O Si O Si O O Si O Si O O O O Si O O O O O O O O O O Si O Si O Si O O O O O Si O Hf Hf O Hf O O O O O O Hf O Hf Hf O Hf O Hf O O O O O Hf Hf Hf O O Hf O Hf O O O O Hf Hf O O O Hf O O O Hf O O Hf O O O Hf O O O O O O Hf O Hf O O O Hf O O Hf O O Hf O Dy O O O Hg O O Hg O Dy O Hg Dy O O O Dy Hg", "tags": "111010011010001111101001000000111001010101100100101101010011110010001110222112122122121111221112111212121121212122121122212221212111212212121221111111111111111111", "positions_angstrom": [[2.368, 5.425, 9.829], [2.591, 1.105, 11.582], [4.616, 0.279, 9.954], [3.048, 6.274, 8.582], [5.458, 5.645, 9.878], [3.704, 4.766, 6.116], [3.866, 1.414, 7.627], [3.363, 10.373, 10.932], [0.138, 8.245, 9.588], [5.513, 8.206, 5.502], [7.32, 2.989, 12.12], [8.765, 9.824, 6.434], [5.03, 0.634, 8.444], [2.208, 0.648, 5.678], [8.737, 0.673, 13.821], [8.015, 9.952, 10.748], [5.633, 7.062, 9.125], [8.981, 7.72, 11.532], [8.57, 1.784, 9.899], [8.962, 6.721, 6.626], [6.85, 5.541, 12.086], [8.94, 5.704, 7.905], [10.147, 10.12, 5.59], [0.942, 4.715, 10.184], [7.987, 1.631, 8.421], [7.657, 6.452, 5.655], [0.04, 3.918, 9.062], [5.44, 9.821, 7.552], [5.764, 9.775, 5.945], [8.961, 4.293, 8.702], [5.275, 1.348, 12.713], [7.569, 8.465, 11.178], [0.088, 0.218, 10.168], [3.611, 1.467, 6.026], [2.461, 5.691, 5.513], [5.299, 5.376, 11.481], [8.666, 0.412, 7.624], [9.135, 0.591, 10.771], [1.766, 6.825, 7.76], [0.94, 9.609, 9.291], [6.324, 6.992, 7.699], [8.249, 4.484, 10.151], [5.772, 2.862, 12.663], [6.371, 1.542, 8.494], [6.106, 6.777, 6.094], [9.329, 1.154, 12.279], [8.414, 3.063, 7.772], [5.112, 5.533, 5.69], [3.849, 9.358, 12.138], [1.471, 6.856, 6.151], [6.584, 7.998, 10.009], [2.402, 9.554, 9.912], [4.819, 0.511, 5.35], [4.22, 6.378, 12.091], [8.879, 8.308, 7.03], [4.873, 3.826, 11.699], [3.632, 4.993, 7.737], [3.628, 3.132, 5.704], [0.033, 5.93, 10.716], [1.225, 7.925, 12.02], [0.044, 7.501, 11.025], [6.706, 8.432, 12.555], [1.202, 9.896, 6.096], [1.726, 8.403, 5.617], [8.014, 4.415, 11.762], [1.096, 9.805, 7.701], [4.09, 7.516, 8.78], [7.354, 10.024, 5.618], [9.338, 4.656, 12.721], [1.041, 3.778, 11.558], [0.457, 4.442, 12.975], [10.402, 6.494, 5.884], [3.843, 8.762, 22.82], [9.1, 8.757, 22.832], [4.99, 0.009, 23.254], [5.789, 8.649, 19.094], [3.781, 3.22, 19.349], [0.064, 1.757, 21.435], [6.311, 1.477, 17.437], [5.315, 5.261, 21.434], [4.986, 3.511, 23.249], [6.068, 0.042, 19.664], [3.839, 5.258, 22.819], [7.846, 1.757, 21.249], [3.074, 1.124, 16.176], [1.181, 0.009, 21.717], [3.264, 3.032, 15.524], [0.55, 9.405, 15.7], [4.663, 0.251, 15.302], [7.524, 4.766, 18.377], [0.066, 8.758, 21.436], [7.841, 5.26, 21.248], [0.253, 8.255, 17.602], [1.068, 3.686, 19.48], [3.948, 8.23, 18.463], [1.176, 7.007, 21.713], [5.339, 1.894, 19.171], [2.147, 1.96, 19.084], [7.254, 8.709, 17.754], [2.55, 0.013, 23.192], [1.864, 8.817, 18.824], [10.243, 7.003, 23.247], [2.231, 4.68, 15.446], [4.985, 7.009, 23.25], [1.445, 5.592, 13.568], [3.75, 1.018, 18.171], [7.804, 0.009, 23.21], [8.798, 7.504, 17.315], [3.84, 1.758, 22.821], [6.445, 3.534, 19.636], [2.589, 5.255, 21.23], [2.299, 9.607, 16.943], [1.177, 3.507, 21.714], [2.595, 8.77, 21.232], [4.538, 8.292, 14.316], [5.321, 8.762, 21.44], [0.782, 5.373, 18.443], [6.166, 6.787, 19.587], [2.546, 3.51, 23.188], [9.098, 1.754, 22.831], [0.061, 5.256, 21.431], [8.516, 3.365, 17.554], [7.8, 7.009, 23.205], [6.431, 3.509, 21.731], [10.243, 3.506, 23.249], [5.611, 4.768, 17.601], [2.593, 1.756, 21.231], [1.492, 2.052, 17.252], [2.547, 7.011, 23.182], [1.87, 8.054, 14.836], [5.342, 10.012, 13.565], [0.488, 4.699, 16.55], [9.095, 5.255, 22.83], [7.582, 6.082, 16.599], [7.8, 3.508, 23.205], [7.85, 8.766, 21.249], [2.923, 7.443, 13.138], [-0.253, 0.006, 23.252], [1.429, 6.967, 19.56], [6.435, 0.01, 21.734], [1.361, 0.076, 19.571], [5.32, 1.759, 21.441], [6.43, 7.01, 21.732], [8.781, 1.989, 14.699], [3.56, 7.871, 16.179], [9.977, 10.127, 14.014], [10.026, 0.34, 16.77], [1.691, 0.531, 14.848], [8.132, 8.033, 14.015], [3.673, 5.994, 14.872], [0.76, 3.288, 14.119], [8.129, 0.528, 17.372], [5.78, 3.635, 14.123], [10.094, 2.663, 16.259], [7.31, -0.03, 13.988], [6.166, 2.537, 15.721], [4.246, 5.321, 19.165], [9.463, 7.934, 15.474], [9.299, 5.979, 18.561], [2.658, 5.684, 17.43], [1.061, 1.316, 12.962], [5.77, 5.732, 15.449]]}, "notes_on_the_results": {"known_limit": "Where our DFT code holds a lanthanide's 4f shell in the core, it uses pslibrary's PAW files with an added f projector. That projector was set by agreement with VASP, so a repeat in VASP isn't wholly independent. "}, "run_times": ["melt and quench of 2 cells with the learned potential PET-MAD, 64 runs (162 atoms): 2,277 to 5,205 s each on 4 vCPUs (AMD EPYC, Intel Xeon).", "r²SCAN relaxation in our DFT code, 122 runs (162 atoms): 187 to 1,549 s each on 16 vCPUs (AMD EPYC, Intel Xeon).", "HSE06 single point in our DFT code, 3 runs (162 atoms): 560 to 1,473 s each on 16 vCPUs (AMD EPYC, Intel Xeon)."]}